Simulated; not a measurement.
{"formula": "Sr2CaPt4Zn3", "space_group": "P-4m2", "property": "orbital make-up of the electronic states", "method": {"name": "r²SCAN, with Löwdin's projections of the states", "program": "our DFT code", "known_error": "In our tests on 61 crystals, our DFT code and VASP agreed within 0.05 eV on a centre and 1 point on a share nine times in ten, but another choice of orbitals often changes a share by 10 to 60% of itself, and typically moves a centre by 0.1 eV, or by 0.3 for an early metal's d and 0.7 for a metal's p."}, "notes": ["Our DFT code projects the states on free atoms' orbitals, made orthogonal by Löwdin's method, and our own script averages over energy, so counts and shares are approximate.", "A shell's centre is the mean energy of the middle 80% of its filled states, over all its element's atoms, and its marks are the means around their 10% and 90% points. Its count includes its share of the bonds, so a formally empty shell has one too.", "In our tests against measurement (in arXiv:1505.05245 and arXiv:2007.11150), r²SCAN put the d states of Zn and Cd 1.6 to 3.2 eV too high.", "Energies are from the Fermi level, and states are counted down to −12 eV, or −17 for Zn 3d. A shell may have gaps between its marks, so its centre is a mean and needn't be a level. Weight in a distant band can pull a mark far out, and the centre too.", "Densities of states are of both spins, and are converged to about 5%, except beside narrow peaks and in dips. Those at the Fermi level are averaged over about 0.1 eV, so beside a steep edge they take in its tail.", "The empty d shells of Sr and Ca are projected on for the shares, and not for the counts.", "The d shells of Sr and Ca are wide enough to take in part of the neighbours' states, so their weight at the Fermi level can be too high.", "These states are calculated without spin–orbit coupling, which would split Pt 5d."], "caution": "Some of these results are doubtful; see the notes after them.", "values": {"filled_shells": {"Pt 5d": {"electrons_per_atom": 9.4, "centre_eV": -3.08, "lower_mark_eV": -4.7, "upper_mark_eV": -2.1}, "Zn 3d": {"electrons_per_atom": 10.0, "centre_eV": -7.3, "lower_mark_eV": -7.4, "upper_mark_eV": -6.9}}, "states_at_the_fermi_level_per_eV_per_atom": 0.4, "mean_states_per_eV_per_atom_in_ranges_from_the_fermi_level": {"−1.5 to 0 eV": 0.29, "−0.3 to 0 eV": 0.26, "0 to 0.3 eV": 0.42, "0 to 1.5 eV": 0.48}, "shares_at_the_fermi_level_percent": {"Sr 4d": 20, "Pt 5d": 14, "Ca 3d": 8, "Zn 3d": 1, "the rest": 57}, "states_at_the_fermi_level_per_eV_per_atom_of_its_element": {"Sr 4d": 0.4, "Ca 3d": 0.34, "Pt 5d": 0.14, "Zn 3d": 0.008}}, "structure": {"cell": {"a": 4.311, "c": 11.243}, "sites": [["Sr", "2g", 0, 0.5, 0.2732], ["Ca", "1a", 0, 0, 0], ["Pt", "1c", 0.5, 0.5, 0.5], ["Pt", "1d", 0, 0, 0.5], ["Pt", "2g", 0, 0.5, 0.8449], ["Zn", "1b", 0.5, 0.5, 0], ["Zn", "2g", 0, 0.5, 0.6195]], "relaxed_in": "r²SCAN", "starting_structure": "a calculated one from the Alexandria database"}, "ground_state": {"method": "r²SCAN", "program": "our DFT code", "energy_above_hull_meV_per_atom": 77, "magnetic_order": "none"}, "notes_on_the_results": {"notes": ["Within 1.5 eV of the Fermi level the density of states, per eV and atom and averaged over about 0.1 eV, is highest (0.60) at the upper end of that range. Within 1.5 eV of the Fermi level it is lowest (0.18) at −0.35 eV.", "The rest of the states lies in shells that aren't named, such as most elements' outer s, or in no orbital, as between the atoms. At the Fermi level it is so large that the named shells are a poor description. Most metals' empty p shells aren't projected on, so their neighbours' counts and shares take in part of that weight.", "The remaining notes are on the crystal's structure and ground state.", "Spin–orbit coupling takes the ground state's density of states at the Fermi level from 0.40 to 0.32 per eV per atom."]}, "run_times": {"this_property": ["Our DFT code, r²SCAN single point with density of states, 2 runs (10 atoms, 256 k-points, 1,350-point k-mesh for the density of states): 26 to 32 s each on 16 vCPUs (AMD EPYC).", "Of these, the runs added for the analysis of the shells (methods run: r²SCAN) used 8.5 vCPU-minutes.", "Of these, the runs added for the analysis of the Fermi level (methods run: r²SCAN) used 6.9 vCPU-minutes.", "A calculation may also rest on runs that weren't added for it."]}}